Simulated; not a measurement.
{"material": "amorphous SiO₂/largely crystalline HfO₂ with an oxide layer of Pr, at 3.6×10¹⁴ cations/cm²", "family": "thinner and thicker dipole layers between amorphous silica and largely crystalline hafnia", "design": {"dopant": "Pr", "codopant": null, "share": 50, "cations": 4}, "added_cations_1e14_per_cm2": {"Pr": 3.63}, "method": "Learned potentials made this structure. NEP89 quenched the two films, and PET-MAD relaxed them, and then, with every mass set to 25 u, melted the middle of the stack at 5000 K, held it at 3200 K for 4.5 ps, cooled it to 1400 K in 9 ps and then to 100 K, and relaxed it. r²SCAN in our DFT code at 500 eV (PAW, Γ point, dipole correction) then relaxed it for up to 12 steps, towards 0.12 eV/Å. Atoms tagged 0 stayed where the potentials put them, and those tagged 2 moved as one body. The undoped stacks' and crystalline oxides' values were calculated beforehand in our DFT code, with the same PAW files. A threshold shift is the vacuum step of a blank, which is the same stack with a layer of HfO₂, less this stack's. The learned potential is poor for open 4f shells, so it melted La in place of Pr, and only the DFT relaxation tells the two apart. There Pr is trivalent, with its 4f electrons held in the core, so their levels are left out of the gap. The blank's layer has as many cations as this one. What HSE06 adds to the blank is taken from a blank with eight. No cell was tested for whether bonds still join the silica to the hafnia.", "check_against_measurements": "At this dose the method failed its check. With La, Al and Y, mean shifts from the blank were 0.165 V off, where predicting no shift gives 0.166, though the three came out in the measured order. From the stack with no layer, which wasn't the check's zero, they were 0.05 V off. The measured values were interpolated or scaled from other doses, and the other elements and quantities are unchecked at this one. No measured shift was compared for Pr.", "limits": "There is no silicon channel, gate metal or fixed charge, and the layer was put at the interface by hand. The potentials have no explicit long-range electrostatics. PET-MAD's energies favour large dipoles more than r²SCAN's do, so it probably exaggerates differences between layers. The slab's free faces can set its gap. The melt's height is fixed by an assumed volume for each oxide, which the added thickness mostly repeats.", "note": "This is one small glass. Its step scatters from glass to glass by 0.6 to 1.2 V, depending on the layer, so only the mean of many is a prediction. A state's shares are as our DFT code divides it among the atoms, and another division would give other shares.", "caution": "Some of these results are doubtful; see the notes after them.", "zero_of_the_shifts": "The blank only adds HfO₂ to HfO₂, which should shift nothing, yet its vacuum step lies 0.21 ± 0.05 V from that of the stack with no layer, for an unknown cause. So the zero of these shifts is unsure by about that much, and those from the blank were mostly more negative than the measured ones.", "threshold_shift_of_all_cells_V": {"mean": -0.309, "standard_error": 0.072, "cells": 127, "mean_from_the_stack_with_no_layer": -0.095}, "r2SCAN": {"vacuum_step_hafnia_less_silica_eV": -4.216, "slab_gap_eV": 0.277, "highest_filled_state_shares": {"Si": 0.07, "O": 0.93, "Hf": 0.0, "Pr": 0.0}, "lowest_empty_state_shares": {"Si": 0.0, "O": 0.4, "Hf": 0.6, "Pr": 0.0}, "threshold_shift_V": 2.629, "largest_force_left_eV_per_angstrom": 0.346, "dopants": {"Pr": {"effective_coordination_number": 5.22, "oxygen_bond_angstrom": 2.429, "share_of_its_oxygens_on_Si": 0.72, "share_of_its_oxygens_on_Hf": 0.56}}, "Si_O_Si_bridges": 40, "oxygens_on_one_Si": 16, "O_O_bonds": 0}, "structure_from_the_learned_potentials": {"cell_angstrom": [10.5, 10.5, 28.0], "elements": "Si Si Si Si O Si O O O O O O O O Si O Si O O O O Si Si O Si O Si Si O Si O Si O O Si O O Si Si O Si O O O Si O Si O O O O O O O O Si O O O Si O O O O O O Si O O O Si O O O O Hf Hf Hf O O Hf O Hf O Hf O O Hf O O Hf Hf O O Hf Hf O O Hf Hf O O O O Hf O O Hf O Hf O O Hf O O O O O O O Hf O O O O Hf Hf O O O O O Hf Hf O O O O O O O O Hf Hf O Pr Pr O O O O O Pr Pr", "tags": "1011010101001010100110011001000000101001000111001101111100101101010111101222222221111221111221211111112211122121212122121112112122111222121222221111111111", "positions_angstrom": [[6.077, 5.523, 15.274], [0.029, 0.477, 6.295], [4.047, 10.1, 11.434], [1.598, 0.971, 10.01], [0.359, 4.674, 5.656], [7.105, 2.768, 11.051], [9.82, 3.483, 7.678], [5.577, 2.898, 10.465], [0.684, 6.24, 7.866], [6.044, 8.173, 17.163], [0.181, 1.954, 5.644], [3.672, 9.9, 7.948], [9.77, 7.362, 10.374], [10.15, 7.222, 5.667], [4.544, 3.866, 9.619], [7.643, 7.976, 5.745], [10.284, 6.162, 9.267], [6.54, 6.491, 7.543], [8.519, 3.264, 5.375], [6.389, 9.968, 7.833], [1.258, 7.028, 13.629], [5.299, 6.483, 8.555], [2.772, 0.63, 7.346], [5.206, 0.083, 12.557], [9.036, 8.636, 11.204], [7.267, 3.893, 7.598], [9.726, 9.904, 8.816], [2.965, 0.774, 15.439], [4.418, 3.445, 8.047], [9.18, 8.419, 6.172], [9.658, 9.838, 5.496], [4.358, 3.107, 6.476], [4.987, 6.878, 5.464], [2.139, 1.494, 8.574], [1.488, 3.858, 10.857], [1.559, 10.446, 6.504], [3.528, 8.717, 12.098], [0.732, 6.16, 6.236], [6.57, 6.749, 5.955], [5.159, 7.952, 9.174], [3.713, 6.039, 6.127], [9.44, 8.628, 7.791], [3.912, 6.239, 7.731], [4.99, 10.203, 10.146], [5.132, 9.524, 8.661], [3.838, 9.93, 15.14], [8.556, 4.02, 8.552], [9.779, 0.637, 7.74], [7.324, 1.212, 11.61], [7.347, 3.644, 12.41], [2.232, 6.563, 5.734], [0.906, 2.338, 10.571], [5.299, 5.321, 9.687], [10.055, 8.85, 12.468], [8.218, 3.187, 9.922], [10.454, 7.943, 13.791], [7.074, 5.351, 5.304], [8.817, 5.601, 8.875], [9.122, 7.052, 14.125], [9.993, 3.36, 6.067], [0.613, 5.041, 10.103], [2.735, 0.533, 11.112], [3.708, 4.437, 5.779], [0.646, 10.172, 9.668], [3.584, 1.677, 6.387], [4.292, 2.723, 18.468], [7.146, 3.866, 5.973], [3.069, 3.902, 10.358], [7.519, 8.898, 11.94], [8.75, 9.758, 10.07], [6.845, 10.351, 12.394], [5.812, 2.971, 5.743], [7.758, 2.854, 18.797], [0.742, 6.682, 22.643], [7.746, 6.681, 22.636], [4.245, 0.062, 21.165], [5.995, 2.727, 22.266], [7.745, 0.064, 21.167], [5.995, 4.198, 20.873], [9.497, 6.726, 20.68], [9.494, 2.727, 22.272], [5.832, 0.311, 16.935], [4.124, 3.803, 16.738], [6.257, 2.957, 16.791], [0.633, 9.31, 17.011], [5.996, 6.725, 20.68], [9.496, 4.198, 20.882], [2.606, 1.498, 18.644], [0.727, 0.52, 19.02], [5.876, 5.463, 16.978], [10.457, 2.007, 15.417], [7.746, 5.312, 21.162], [7.741, 3.875, 22.693], [0.792, 5.525, 18.945], [0.745, 5.314, 21.168], [7.83, 4.28, 17.354], [1.884, 2.91, 17.451], [7.515, 4.722, 15.23], [0.785, 4.527, 17.03], [4.406, 9.43, 17.283], [9.922, 0.52, 16.776], [7.287, 10.487, 13.982], [2.492, 1.478, 20.683], [2.494, 9.45, 20.882], [9.337, 1.428, 18.579], [2.468, 0.262, 17.005], [9.661, 3.037, 17.214], [0.743, 0.065, 21.168], [5.997, 1.475, 20.682], [5.762, 6.776, 18.591], [2.491, 6.729, 20.684], [2.59, 8.176, 16.81], [4.245, 5.313, 21.164], [2.655, 5.383, 16.885], [4.247, 6.679, 22.638], [4.176, 8.068, 18.847], [9.494, 9.449, 20.876], [4.246, 3.872, 22.691], [4.248, 0.227, 18.992], [5.996, 9.447, 20.876], [6.069, 1.578, 18.428], [7.765, 0.308, 19.001], [7.704, 5.804, 18.898], [0.744, 1.432, 22.643], [9.503, 5.607, 17.048], [9.63, 6.91, 18.573], [2.495, 2.726, 22.268], [1.573, 1.05, 14.695], [7.743, 9.123, 22.693], [0.742, 9.124, 22.694], [9.223, 8.412, 17.351], [0.201, 8.926, 15.102], [2.57, 6.864, 18.462], [2.494, 7.977, 22.27], [4.246, 9.122, 22.692], [0.745, 3.875, 22.696], [0.54, 3.948, 15.161], [7.745, 1.432, 22.642], [4.208, 5.54, 19.017], [4.244, 1.43, 22.637], [2.495, 4.199, 20.879], [9.494, 1.478, 20.686], [5.995, 7.975, 22.266], [9.494, 7.976, 22.266], [1.115, 4.14, 12.398], [9.655, 4.669, 13.304], [3.368, 7.769, 14.018], [4.878, 4.501, 14.888], [8.968, 2.38, 14.305], [3.829, 2.142, 15.596], [0.845, 8.055, 18.652], [5.933, 6.988, 14.666], [6.62, 2.353, 14.325], [7.692, 8.606, 15.361]]}, "structure_after_r2SCAN": {"cell_angstrom": [10.5, 10.5, 28.0], "elements": "Si Si Si Si O Si O O O O O O O O Si O Si O O O O Si Si O Si O Si Si O Si O Si O O Si O O Si Si O Si O O O Si O Si O O O O O O O O Si O O O Si O O O O O O Si O O O Si O O O O Hf Hf Hf O O Hf O Hf O Hf O O Hf O O Hf Hf O O Hf Hf O O Hf Hf O O O O Hf O O Hf O Hf O O Hf O O O O O O O Hf O O O O Hf Hf O O O O O Hf Hf O O O O O O O O Hf Hf O Pr Pr O O O O O Pr Pr", "tags": "1011010101001010100110011001000000101001000111001101111100101101010111101222222221111221111221211111112211122121212122121112112122111222121222221111111111", "positions_angstrom": [[6.254, 5.617, 14.897], [0.029, 0.477, 6.295], [4.134, 10.034, 11.058], [1.611, 0.943, 9.985], [0.359, 4.674, 5.656], [7.047, 2.744, 10.963], [9.82, 3.483, 7.678], [5.53, 2.87, 10.415], [0.684, 6.24, 7.866], [6.145, 8.378, 16.721], [0.181, 1.954, 5.644], [3.672, 9.9, 7.948], [9.82, 7.334, 10.376], [10.15, 7.222, 5.667], [4.524, 3.88, 9.588], [7.643, 7.976, 5.745], [10.295, 6.142, 9.243], [6.54, 6.491, 7.543], [8.519, 3.264, 5.375], [6.433, 9.845, 7.559], [1.711, 7.377, 13.513], [5.299, 6.483, 8.555], [2.772, 0.63, 7.346], [5.212, -0.291, 12.393], [9.142, 8.634, 11.16], [7.267, 3.893, 7.598], [9.726, 9.904, 8.816], [3.046, 0.888, 15.036], [4.418, 3.445, 8.047], [9.18, 8.419, 6.172], [9.658, 9.838, 5.496], [4.358, 3.107, 6.476], [4.987, 6.878, 5.464], [2.139, 1.494, 8.574], [1.495, 3.811, 10.826], [1.559, 10.446, 6.504], [3.559, 8.571, 11.409], [0.732, 6.16, 6.236], [6.57, 6.749, 5.955], [5.179, 7.975, 9.138], [3.713, 6.039, 6.127], [9.44, 8.628, 7.791], [3.912, 6.239, 7.731], [5.194, 10.344, 9.913], [5.235, 9.516, 8.455], [3.93, 10.041, 14.8], [8.556, 4.02, 8.552], [9.779, 0.637, 7.74], [7.229, 1.208, 11.607], [7.272, 3.66, 12.295], [2.232, 6.563, 5.734], [0.908, 2.29, 10.576], [5.295, 5.324, 9.704], [10.231, 8.964, 12.334], [8.228, 3.165, 9.919], [10.743, 7.974, 13.548], [7.074, 5.351, 5.304], [8.817, 5.601, 8.875], [9.498, 6.916, 13.704], [9.993, 3.36, 6.067], [0.532, 4.98, 10.124], [2.842, 0.542, 10.996], [3.708, 4.437, 5.779], [0.642, 10.151, 9.681], [3.584, 1.677, 6.387], [4.344, 2.933, 18.084], [7.146, 3.866, 5.973], [3.056, 3.922, 10.325], [7.662, 8.831, 11.997], [8.738, 9.754, 10.067], [6.859, 10.268, 12.299], [5.812, 2.971, 5.743], [7.852, 3.038, 18.429], [0.846, 6.911, 22.267], [7.85, 6.91, 22.26], [4.349, 0.292, 20.789], [6.098, 2.956, 21.89], [7.849, 0.293, 20.791], [6.099, 4.427, 20.497], [9.601, 6.955, 20.304], [9.598, 2.956, 21.896], [5.88, 0.574, 16.578], [4.112, 3.915, 16.304], [6.308, 3.175, 16.474], [0.744, 9.477, 16.708], [6.1, 6.954, 20.304], [9.599, 4.427, 20.506], [2.698, 1.693, 18.246], [0.835, 0.718, 18.668], [6.16, 5.722, 16.588], [10.597, 2.176, 15.058], [7.849, 5.541, 20.787], [7.845, 4.104, 22.317], [0.896, 5.705, 18.59], [0.849, 5.543, 20.792], [7.951, 4.468, 17.004], [2.03, 3.085, 16.948], [7.664, 4.768, 14.868], [0.864, 4.737, 16.63], [4.539, 9.626, 16.889], [10.061, 0.711, 16.434], [7.251, 10.484, 13.893], [2.595, 1.707, 20.307], [2.598, 9.68, 20.506], [9.428, 1.602, 18.196], [2.573, 0.459, 16.624], [9.816, 3.234, 16.937], [0.847, 0.294, 20.793], [6.1, 1.704, 20.307], [5.898, 6.995, 18.186], [2.595, 6.958, 20.309], [2.639, 8.405, 16.534], [4.349, 5.542, 20.788], [2.755, 5.562, 16.541], [4.35, 6.908, 22.262], [4.31, 8.269, 18.458], [9.598, 9.678, 20.501], [4.35, 4.101, 22.315], [4.323, 0.437, 18.637], [6.1, 9.676, 20.5], [6.14, 1.807, 18.072], [7.839, 0.508, 18.649], [7.82, 5.978, 18.584], [0.848, 1.661, 22.268], [9.582, 5.83, 16.676], [9.718, 7.096, 18.222], [2.598, 2.955, 21.893], [1.654, 1.115, 14.287], [7.847, 9.352, 22.317], [0.846, 9.353, 22.318], [9.256, 8.635, 17.126], [0.106, 8.915, 14.914], [2.682, 7.062, 18.084], [2.597, 8.206, 21.894], [4.349, 9.35, 22.316], [0.849, 4.104, 22.32], [0.5, 4.146, 14.829], [7.849, 1.661, 22.266], [4.359, 5.764, 18.646], [4.348, 1.659, 22.262], [2.599, 4.428, 20.504], [9.598, 1.707, 20.31], [6.099, 8.204, 21.89], [9.598, 8.205, 21.89], [1.16, 4.086, 12.364], [9.542, 4.654, 12.909], [3.871, 7.974, 13.443], [4.976, 4.678, 14.583], [9.02, 2.386, 14.057], [3.944, 2.246, 15.143], [0.933, 8.228, 18.333], [6.211, 7.058, 14.223], [6.671, 2.338, 14.153], [8.007, 8.568, 14.958]]}, "notes_on_the_results": {"known_limit": "Where our DFT code holds a lanthanide's 4f shell in the core, it uses pslibrary's PAW files with an added f projector. That projector was set by agreement with VASP, so a repeat in VASP isn't wholly independent. "}, "run_times": ["melt and quench of 2 cells with the learned potential PET-MAD, 64 runs (154 atoms): 2,975 to 7,373 s each on 4 vCPUs (AMD EPYC, Intel Xeon).", "r²SCAN relaxation in our DFT code, 128 runs (154 atoms): 126 to 710 s each on 16 vCPUs (AMD EPYC, Intel Xeon).", "HSE06 single point in our DFT code, 4 runs (154 atoms): 412 to 942 s each on 16 vCPUs (AMD EPYC, Intel Xeon)."]}